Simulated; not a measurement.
{"formula": "Zr3Pd4As4", "space_group": "Pm", "property": "Seebeck coefficient against doping and temperature", "of": {"carriers": "electrons"}, "method": {"name": "Boltzmann equation at a constant relaxation time, on HSE06's bands with spin–orbit coupling, as our own script fitted them to its levels and r²SCAN's", "program": "The DFT code and BoltzTraP2 26.3.1", "known_error": "In our tests on five undoped semimetals at 300 K, it had the wrong sign in two, and missed the measured coefficients by 8 to 79 μV/K, while it gave another, Fe₂VAl, a false gap of about 1 eV. In later tests with the DFT code on ScAs and WSi₂, whose bands overlap by over 1 eV, it had the right signs, and missed their small coefficients by up to 7 μV/K. Our only test on a doped crystal whose bands overlap by over 0.1 eV in r²SCAN was Cu₃SbSe₄, which is really a semiconductor, and there it missed measured coefficients by up to 370 μV/K."}, "notes": ["BoltzTraP2 interpolated the bands from 734 k-points that symmetry leaves distinct, and misses further points near the edges by about 3 meV.", "Each mass is that of one parabolic band with as many electrons and the same conductivity or Seebeck coefficient. Those are of the electrons alone, and count the undoped crystal's own among them.", "The values without an axis are for grains of all orientations side by side. In so low a symmetry the axes are the conductivity's principal ones, which are found anew at each doping and temperature.", "While one sign of carrier conducts, the coefficient depends on how the relaxation time changes with energy, and not on its length. The second set of values has scattering in proportion to the density of states, which in doped crystals missed measurements by more, nearly always falling short, and sometimes had the wrong sign. Among undoped semimetals it had the measured sign in CoSi, NbP, NbAs, TaAs and ScAs, but on r²SCAN's bands not in Fe₂VAl.", "Doping only moves the Fermi level in the static crystal's bands, which is crude at 10²¹ per cm³. Phonon drag and polarons are left out, and whether the crystal can be so doped or so heated isn't calculated."], "caution": "Some of these results are doubtful; see the notes after them.", "values": {"net_doping_per_cm3": [1e+18, 1e+19, 1e+20, 1e+21], "seebeck_coefficient_microvolt_per_K": {"300 K": [-3, -3, -4, -12], "600 K": [-4, -4, -7, -23], "900 K": [-3, -3, -7, -28]}, "seebeck_coefficient_with_scattering_by_density_of_states_microvolt_per_K": {"300 K": [0, 1, 3, 7], "600 K": [0, 0, 3, 16], "900 K": [2, 2, 4, 22]}, "seebeck_coefficient_by_axis_microvolt_per_K": {"best conducting": {"300 K": [2, 2, -8, -13], "600 K": [6, 6, -14, -24], "900 K": [14, 13, 9, -30]}, "second": {"300 K": [-5, -5, 2, -14], "600 K": [-10, -10, 3, -24], "900 K": [-13, -14, -18, -25]}, "third": {"300 K": [-10, -10, -9, -7], "600 K": [-13, -13, -13, -18], "900 K": [-15, -15, -15, -29]}}, "conductivity_over_relaxation_time_1e18_per_ohm_m_s": {"300 K": [28, 28, 28, 35], "600 K": [28, 28, 29, 35], "900 K": [30, 30, 30, 35]}, "conductivity_over_relaxation_time_by_axis_1e18_per_ohm_m_s": {"best conducting": {"300 K": [34, 34, 34, 47], "600 K": [35, 34, 35, 46], "900 K": [37, 37, 36, 44]}, "second": {"300 K": [33, 33, 34, 38], "600 K": [34, 34, 34, 39], "900 K": [35, 35, 36, 40]}, "third": {"300 K": [16, 16, 17, 19], "600 K": [17, 17, 17, 20], "900 K": [18, 18, 18, 21]}}, "undoped_seebeck_coefficient_microvolt_per_K": {"300 K": -3, "600 K": -4, "900 K": -3}, "undoped_seebeck_coefficient_with_scattering_by_density_of_states_microvolt_per_K": {"300 K": 0, "600 K": 0, "900 K": 2}, "undoped_seebeck_coefficient_by_axis_microvolt_per_K": {"best conducting": {"300 K": 2, "600 K": 6, "900 K": 14}, "second": {"300 K": -4, "600 K": -9, "900 K": -13}, "third": {"300 K": -10, "600 K": -13, "900 K": -15}}, "undoped_conductivity_over_relaxation_time_1e18_per_ohm_m_s": {"300 K": 28, "600 K": 28, "900 K": 30}, "undoped_conductivity_over_relaxation_time_by_axis_1e18_per_ohm_m_s": {"best conducting": {"300 K": 34, "600 K": 35, "900 K": 37}, "second": {"300 K": 33, "600 K": 34, "900 K": 35}, "third": {"300 K": 16, "600 K": 17, "900 K": 18}}, "undoped_carriers_of_each_sign_per_cm3": {"300 K": 2.8e+20, "600 K": 3.1e+20, "900 K": 3.8e+20}, "fermi_level_above_the_conduction_band_bottom_eV": {"300 K": [0.21, 0.21, 0.23, 0.42], "600 K": [0.21, 0.21, 0.23, 0.41], "900 K": [0.21, 0.21, 0.23, 0.39]}, "conductivity_mass_in_electron_masses": {"300 K": [0.65, 0.65, 0.69, 0.96], "600 K": [0.71, 0.71, 0.74, 1.0], "900 K": [0.81, 0.81, 0.83, 1.1]}, "seebeck_mass_in_electron_masses": {"300 K": [0.64, 0.64, 0.66, 0.85], "600 K": [0.7, 0.7, 0.71, 0.84], "900 K": [0.75, 0.75, 0.76, 0.84]}, "highest_power_factor_over_relaxation_time_1e10_W_per_m_K2_s": {"300 K": 0.51, "600 K": 1.8, "900 K": 2.7}, "doping_at_that_power_factor_per_cm3": {"300 K": 1e+21, "600 K": 1e+21, "900 K": 1e+21}, "seebeck_coefficient_at_that_power_factor_microvolt_per_K": {"300 K": -12, "600 K": -23, "900 K": -28}, "overlap_of_these_bands_eV": 0.55}, "structure": {"cell": {"a": 6.638, "b": 3.928, "c": 7.696, "beta": 90.27}, "sites": [["Zr", "1a", 0, 0, 0], ["Zr", "1a", 0.4949, 0, 0.1341], ["Zr", "1b", 0.5707, 0.5, 0.5114], ["Pd", "1a", 0.4042, 0, 0.7596], ["Pd", "1a", 0.8901, 0, 0.3832], ["Pd", "1b", 0.184, 0.5, 0.2629], ["Pd", "1b", 0.6744, 0.5, 0.8807], ["As", "1a", 0.2868, 0, 0.4479], ["As", "1a", 0.8089, 0, 0.6967], ["As", "1b", 0.2737, 0.5, 0.9394], ["As", "1b", 0.784, 0.5, 0.1957]], "relaxed_in": "r²SCAN", "starting_structure": "a calculated one from the Open Quantum Materials Database"}, "ground_state": {"method": "r²SCAN", "program": "dft", "energy_above_hull_meV_per_atom": 0, "magnetic_order": "none"}, "notes_on_the_results": {"notes": ["The bands are r²SCAN's, corrected by a fit to HSE06's own levels at 54 k-points. Near the edges the fit misses a point that is left out of it by about 18 meV, on average.", "The bands have an overlap of 0.55 eV, against an overlap of 0.37 eV in r²SCAN with spin–orbit coupling. A narrow gap or an overlap can change much with the method, and these results with it. HSE06 was made self-consistent on a thin k-mesh, which can widen a narrow gap by about 0.05 eV.", "Within 0.3 eV of their bottom, the conduction bands have minima at a point near k = (0.08, 0, −0.4) (2 valleys, in one spin–orbit branch). Here k is in the reciprocal axes of the conventional cell. Valleys with a barrier of under 15 meV between them count as one. Where the coupling parts the spins, a valley that is named for a point may lie beside it.", "If the real crystal has a gap, even HSE06 may leave it too narrow or closed, since the structure was relaxed without one, which can move the bonds that set it.", "The undoped crystal's own electrons and holes change the coefficient by 10 μV/K or more up to 10²¹ per cm³ at 300 K, up to 10²¹ at 600 K and up to 10²¹ at 900 K, and the second set's often at heavier doping and lower temperature too. Those values hang on the overlap, and on giving electrons and holes the same relaxation time.", "The undoped values hang on the overlap, and the coefficient above all on the assumption that electrons and holes have the same relaxation time. At 900 K the two sets disagree even in its sign, so the bands alone don't settle it.", "The highest power factor is sought among the dopings of 10¹⁷ to 10²¹ per cm³ that give the coefficient the carriers' own sign, and leave the Fermi level within 0.5 eV of the overlap. At 300, 600 and 900 K it is still rising at one of those limits. At 300, 600 and 900 K its coefficient is under 100 μV/K in size, so the carriers' own conduction of heat would leave a poor thermoelectric."]}, "run_times": {"this_property": ["r²SCAN+SOC single point with band energies, 14 runs (11 atoms, 270 k-points): from 48 s (bands at 12 k-points) to 1.8 min (bands at 85 k-points) on 16 vCPUs (AMD EPYC), summing to 17 min.", "Gaussian-process model of a hybrid's correction to the bands, 4 runs: 3 to 4 s each on 4 vCPUs (AMD EPYC), summing to 14 s.", "HSE06+SOC single point with band energies, 6 runs (11 atoms, 30 k-points, light settings): from 67 s (bands at 9 k-points) to 91 s (bands at 6 k-points) on 32 vCPUs (AMD EPYC), summing to 7.9 min.", "BoltzTraP2, band interpolation and Boltzmann transport (11 atoms, 20 bands, 734 irreducible k-points): 38 s on 4 vCPUs (Intel Xeon).", "BoltzTraP2, band interpolation and search for valleys (11 atoms, 20 bands, 734 irreducible k-points): 25 s on 4 vCPUs (Intel Xeon).", "Together these used 8.8 vCPU-hours."]}}